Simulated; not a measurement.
{"material": "amorphous Zr₅₉Ta₃₄Ni₇", "nominal_atomic_percent": {"Ni": 7.0, "Ta": 34.0, "Zr": 59.0}, "how_its_cells_were_made": "The learned potential PET-MAD-S 1.6 cooled 6 melts of about 100 atoms (starting temperature 2300 to 2400 K) at 18 to 55 K/ps, with its pressure corrected to DFT's, to 45% of their starting temperature, and then to 300 K in a few ps. VASP, in r²SCAN at one k-point, without spin, then relaxed each glass's atoms and volume at 0 K. So fast a quench leaves more disorder than a real glass has, and the composition may really crystallise or unmix.", "cell": "Number 4 of 6. One cell's values scatter about the glass's.", "atoms_in_the_cell": {"Ni": 7, "Ta": 34, "Zr": 59}, "structure": {"method": "A learned potential's quench, relaxed in r²SCAN by VASP.", "cubic_cell_side_angstrom": 12.762, "positions_angstrom": {"Ni": [[11.51, 1.25, 1.56], [12.56, 8.77, 3.3], [9.34, 4.09, 3.2], [6.37, 6.59, 2.0], [0.63, 9.94, 8.65], [12.74, 2.7, 5.09], [10.55, 3.65, 12.47]], "Ta": [[1.33, 6.84, 11.72], [12.64, 0.27, 5.43], [6.94, 12.29, 6.21], [6.38, 8.62, 9.23], [10.1, 11.67, 5.02], [11.9, 7.53, 10.28], [10.84, 6.92, 2.48], [5.94, 9.64, 6.71], [3.91, 10.17, 8.82], [7.79, 0.76, 11.81], [5.62, 2.0, 6.32], [11.45, 11.74, 7.61], [4.39, 3.71, 8.07], [7.45, 3.56, 11.82], [11.8, 5.82, 0.01], [3.16, 9.36, 6.24], [4.14, 12.03, 6.3], [5.94, 2.01, 0.9], [8.25, 8.24, 1.96], [0.65, 11.98, 0.06], [1.0, 6.63, 2.13], [3.76, 6.14, 2.58], [3.25, 7.95, 0.44], [9.96, 7.97, 12.45], [8.69, 10.42, 7.3], [2.34, 12.48, 10.81], [11.13, 9.02, 7.71], [3.79, 3.42, 2.11], [2.59, 6.81, 5.19], [5.03, 9.78, 11.6], [10.54, 1.51, 3.91], [12.41, 0.21, 10.17], [9.28, 12.17, 2.25], [5.43, 8.91, 1.66]], "Zr": [[4.09, 7.43, 10.41], [2.6, 1.9, 5.97], [4.54, 1.16, 3.6], [6.39, 5.39, 9.73], [10.53, 12.5, 12.49], [10.56, 9.88, 1.76], [9.41, 12.1, 9.69], [8.21, 7.43, 7.15], [1.85, 2.31, 9.55], [4.74, 2.77, 10.98], [1.38, 7.6, 8.16], [4.25, 4.39, 5.07], [11.64, 10.26, 10.77], [8.51, 6.19, 4.26], [1.82, 4.4, 0.34], [1.48, 4.45, 3.93], [5.2, 12.57, 11.48], [9.99, 2.23, 10.5], [10.87, 4.19, 5.44], [3.3, 10.99, 1.0], [5.53, 7.55, 4.53], [7.55, 0.64, 3.71], [8.78, 5.45, 0.99], [8.09, 2.98, 5.19], [4.19, 0.81, 8.59], [9.4, 0.99, 6.95], [0.08, 2.13, 12.26], [11.17, 6.24, 7.79], [10.21, 8.77, 4.87], [7.72, 10.16, 4.15], [6.62, 5.01, 6.7], [5.01, 10.7, 3.99], [0.26, 8.96, 0.6], [2.64, 5.06, 9.91], [1.14, 1.66, 2.72], [6.93, 7.46, 12.04], [12.06, 2.09, 7.76], [12.39, 4.51, 9.99], [2.52, 8.93, 3.16], [4.42, 6.92, 7.51], [6.34, 11.81, 1.39], [9.53, 5.59, 10.69], [1.97, 9.64, 10.97], [8.08, 10.36, 12.17], [12.32, 11.73, 2.86], [6.56, 11.66, 8.99], [3.09, 1.25, 0.42], [12.48, 6.81, 5.1], [1.29, 4.59, 7.01], [1.59, 12.08, 7.79], [7.06, 2.24, 9.0], [11.71, 3.98, 2.26], [5.03, 5.16, 0.06], [2.25, 11.88, 4.0], [0.32, 9.99, 5.57], [6.44, 4.14, 2.86], [9.14, 8.59, 9.76], [8.97, 2.24, 1.35], [9.24, 4.04, 7.98]]}}, "density": {"method": "The volume that VASP's r²SCAN gave after the learned potential's quench.", "known_error": "Against 31 measured amorphous metals it was 3% high on average, and its root-mean-square error in a change was 9%.", "g_per_cm3": 9.54}, "resistivity": {"method": "Calculated by the Kubo–Greenwood formula, in r²SCAN without spin, by our plane-wave PAW DFT code, at 500 eV on a shifted 3×3×3 mesh. The formula's delta function is broadened to a half-width of 0.1 eV at 1/e of its height. The conductivity is averaged over the axes. The structure is VASP's relaxed one, with no thermal motion, so the temperature enters only by the Fermi function. Spin–orbit coupling, localisation beyond the cell, and a real sample's impurities, voids and surfaces are left out.", "known_error": "It narrowly missed our bar on 93 measured amorphous metals with under 40% of Mn, Fe and Co. It was about 10% low on average, and the root-mean-square error of the logarithm was 26% (32% among films), against 53% for one constant. By a split made afterwards, the 71 that are based on transition metals give 21% against 28%, with 83% of clearly different pairs in the right order, where our bar is 85%. All ten that measure over 300 µΩ cm came out at 0.4 to 0.7 of that. Only one of the 93 held nitrogen, and none was a boride or phosphide of an early transition metal.", "at_300_k_microohm_cm": 146.0, "at_other_broadenings_microohm_cm": {"0.05 eV": 154.0, "0.2 eV": 141.0, "0.4 eV": 136.0}, "notes_on_the_results": {"cautions": ["Among the checked alloys that were calculated at 100 to 200 µΩ cm, one constant did as well as this method (22%), so a small difference from another such alloy may not be real."]}}, "density_of_states": {"method": "Our sums over the same levels, in r²SCAN without spin, by our plane-wave PAW DFT code, each broadened by exp(−x²/s²) with s = 0.15 eV, and counting both spins.", "known_error": "It wasn't checked against measurements. A measured Sommerfeld coefficient is larger than the bare one, by the electrons' coupling to vibrations and spins.", "at_the_fermi_level_per_ev_and_atom": 1.1}, "run_times": ["r²SCAN ground state and Kubo–Greenwood sums in our DFT code (100 atoms): 414 s on 16 vCPUs (AMD EPYC)."]}